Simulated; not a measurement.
{"formula": "HfZrMo4", "space_group": "F-43m", "property": "relaxed structure and formation energy", "method": {"name": "r²SCAN", "program": "dft", "known_error": "On alloys and other crystals with few anions or none in our tests, it missed measured formation enthalpies by 0.05 eV per atom and volumes by 1.5% on average. Its competing phases and elements may have used any of our builds. Put on one zero, their energies agreed within 0.13 meV per atom in nine of ten, but about one magnetic run in fifty ended in another state."}, "notes": ["A learned potential took the relaxation's first steps, and DFT finished it. No distortion of lower symmetry was looked for, except any that an order of spins or orbitals brings, so the crystal may be unstable against one.", "The values with spin–orbit coupling rest on a further run, with no atom moved. All the others leave it out.", "The hull is built from a list of measured and predicted phases of these elements, in the same method. Most of those were relaxed by a learned potential and then loosely by DFT, which in a few left the potential's cell as it was.", "In our tests the cohesive energies of 22 transition metals missed by 0.4 eV per atom on average, and a compound carries its elements' errors in proportion.", "The states at the Fermi level are averaged over about 0.1 eV.", "The formation energy is relative to hcp Hf, ω-Zr (lower in r²SCAN than its usual form) and bcc Mo.", "Our list of phases has no other structure of this formula, so none was compared.", "The relaxed crystal is itself among the listed phases, one from the Materials Project."], "structure": {"cell": {"a": 7.574}, "sites": [["Hf", "4a", 0, 0, 0], ["Zr", "4c", 0.25, 0.25, 0.25], ["Mo", "16e", 0.625, 0.625, 0.625]], "relaxed_in": "r²SCAN", "before_relaxation": {"source": "a calculated one from the Materials Project", "space_group": "F-43m", "cell": {"a": 7.578}, "sites": [["Hf", "4a", 0, 0, 0], ["Zr", "4c", 0.25, 0.25, 0.25], ["Mo", "16e", 0.625, 0.625, 0.625]]}}, "values": {"formation_energy_eV_per_atom": -0.148, "energy_above_hull_meV_per_atom": 1, "cohesive_energy_eV_per_atom": 5.91, "band_gap_eV": 0.0, "states_at_fermi_level_per_eV_per_atom": 0.49, "unenhanced_sommerfeld_coefficient_mJ_per_K2_per_mol_of_atoms": 1.15, "density_g_per_cm3": 9.99, "volume_Å3_per_atom": 18.1, "magnetic_order": "none", "formation_energy_with_spin_orbit_eV_per_atom": -0.149, "band_gap_with_spin_orbit_eV": 0.0, "states_at_fermi_level_with_spin_orbit_per_eV_per_atom": 0.49, "dimensions_of_bonding": 3, "is_polar": false, "nearest_neighbours_Å": {"Mo–Mo": 2.68, "Hf–Mo": 3.14, "Zr–Mo": 3.14}, "neighbours": {"Hf": "12 Mo at 3.14 Å and 4 Zr at 3.28 Å", "Zr": "12 Mo at 3.14 Å and 4 Hf at 3.28 Å", "Mo": "6 Mo at 2.68 Å, 3 Zr at 3.14 Å and 3 Hf at 3.14 Å [icosahedron]"}, "lowest_mixture_of_other_formulas": [{"formula": "Hf3ZrMo8", "space_group": "R3m", "share_of_atoms": 0.5, "formation_energy_eV_per_atom": -0.158, "structure_is_by_analogy": true}, {"formula": "HfZr3Mo8", "space_group": "R3m", "share_of_atoms": 0.5, "formation_energy_eV_per_atom": -0.14, "structure_is_by_analogy": true}], "energy_above_that_mixture_meV_per_atom": 1}, "notes_on_the_results": {"notes": ["No lower state came from starting with parallel spins."]}, "run_times": {"relaxation_and_ground_state": ["The learned potential PET-MAD, first guess at the structure, which DFT may not use (6 atoms): 12 s on 4 vCPUs (Intel Xeon).", "r²SCAN single point, 5 runs (6 atoms): from 4 s to 9 s (both of those: 7×7×7 k-mesh, spin-polarised, light settings) on 4 vCPUs, summing to 32 s.", "r²SCAN relaxation (6 atoms, 7×7×7 k-mesh, 4 steps): 6 s on 4 vCPUs (Intel Xeon 6975P-C).", "r²SCAN single point with band energies (6 atoms, 432 k-points, bands at 72 k-points): 16 s on 4 vCPUs (Intel Xeon 6975P-C).", "r²SCAN single point with density of states (6 atoms, 6×6×6 k-mesh, 12×12×12 k-mesh for the density of states): 13 s on 4 vCPUs (AMD EPYC).", "r²SCAN+SOC single point with density of states (6 atoms, 6×6×6 k-mesh, 12×12×12 k-mesh for the density of states): 31 s on 4 vCPUs (Intel Xeon 6975P-C).", "Together these used 7.3 vCPU-minutes."]}}